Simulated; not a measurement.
{"material": "amorphous B₃₇H₃₀N₂₅C₈ at 2.038 g/cm³", "nominal_atomic_percent": {"B": 37.0, "C": 8.0, "H": 30.0, "N": 25.0}, "how_its_cells_were_made": "Learned potentials (NEPs) cooled 6 melts of about 125 atoms (starting temperature 3700 to 4000 K) at 8.2 to 540 K/ps, at the stated density. Of several coolings of each, the amorphous one of lowest energy was annealed by the learned potential PET-MAD. The amorphous ones were 6 from NEP89. VASP, in r²SCAN+rVV10 without spin, then relaxed each glass's atoms at 0 K. Springs hindered gas molecules from forming while it was hot. The density is an input. So fast a quench leaves far more dangling bonds than a real film has, and the composition may really crystallise or unmix.", "cell": "Number 5 of 6. One cell's values scatter about the glass's.", "atoms_in_the_cell": {"B": 46, "C": 10, "H": 37, "N": 31}, "structure": {"method": "A learned potential's quench, last relaxed in r²SCAN+rVV10 by our DFT code.", "cubic_cell_side_angstrom": 9.609, "positions_angstrom": {"B": [[9.42, 3.45, 3.55], [5.45, 0.04, 7.84], [4.08, 6.19, 3.75], [7.69, 8.15, 4.22], [2.41, 6.6, 5.08], [3.14, 8.42, 3.48], [8.88, 5.0, 7.16], [1.54, 2.34, 2.38], [4.14, 6.43, 6.47], [7.02, 7.23, 2.1], [2.76, 3.14, 7.28], [2.66, 8.33, 1.09], [0.8, 1.42, 7.38], [8.44, 9.18, 0.89], [5.11, 2.09, 1.62], [0.69, 8.95, 8.7], [3.62, 3.52, 3.45], [1.33, 4.61, 6.09], [7.3, 3.86, 4.66], [1.69, 8.69, 6.6], [3.48, 4.29, 5.07], [9.08, 0.0, 5.79], [7.67, 4.83, 2.39], [6.39, 0.07, 2.43], [3.27, 1.16, 0.12], [3.04, 0.29, 8.26], [4.45, 1.57, 6.39], [4.65, 0.73, 4.04], [4.11, 4.9, 2.57], [8.8, 4.89, 0.08], [6.76, 3.55, 0.74], [8.91, 2.32, 5.71], [1.04, 6.6, 0.12], [3.72, 9.06, 9.59], [1.17, 3.0, 7.93], [1.95, 6.43, 2.4], [1.02, 4.97, 1.85], [5.15, 2.42, 8.74], [3.73, 8.86, 5.86], [5.31, 3.77, 3.02], [3.57, 3.69, 0.61], [3.78, 0.15, 1.54], [9.41, 6.31, 5.11], [4.84, 3.2, 4.54], [7.05, 6.4, 5.87], [5.6, 5.54, 3.44]], "C": [[7.73, 0.6, 1.87], [5.9, 4.33, 4.47], [3.58, 5.86, 7.83], [2.81, 7.74, 6.17], [4.19, 5.04, 0.96], [7.98, 7.68, 0.96], [8.97, 7.27, 3.9], [0.58, 7.42, 8.51], [5.79, 6.67, 6.72], [5.22, 8.72, 9.1]], "H": [[4.19, 5.04, 8.22], [0.98, 1.32, 2.16], [2.4, 3.58, 0.56], [4.8, 3.54, 6.97], [7.08, 3.29, 8.32], [6.94, 2.63, 6.32], [9.53, 3.34, 1.59], [0.68, 8.17, 4.92], [5.22, 5.25, 0.67], [9.15, 7.18, 8.29], [8.87, 7.06, 1.06], [1.11, 2.2, 4.64], [5.93, 6.26, 7.73], [0.15, 7.87, 3.42], [0.88, 3.01, 9.1], [1.15, 7.05, 7.65], [5.36, 7.65, 8.93], [0.02, 1.05, 0.05], [6.92, 7.12, 4.83], [6.47, 0.09, 7.19], [5.99, 8.98, 0.23], [2.28, 5.13, 2.0], [7.77, 1.62, 1.51], [0.7, 5.9, 2.73], [5.95, 7.75, 6.87], [3.59, 5.85, 0.59], [8.73, 6.54, 3.14], [7.11, 0.35, 5.22], [2.95, 1.45, 3.4], [8.42, 0.57, 2.74], [5.64, 7.9, 3.48], [5.58, 1.18, 8.48], [2.54, 5.56, 7.88], [2.15, 1.4, 0.44], [3.7, 6.67, 8.55], [7.25, 5.35, 8.43], [7.58, 7.38, 9.6]], "N": [[8.23, 5.1, 8.4], [4.02, 9.13, 4.45], [2.56, 3.81, 6.05], [4.86, 1.77, 5.03], [2.74, 2.39, 3.06], [6.05, 3.07, 1.92], [6.38, 3.13, 9.03], [0.62, 8.8, 5.69], [5.03, 0.78, 2.43], [4.34, 2.72, 7.39], [0.42, 4.16, 7.07], [7.88, 9.32, 5.06], [2.77, 9.11, 2.32], [7.94, 4.32, 1.05], [8.37, 5.87, 6.03], [9.47, 0.05, 0.02], [1.59, 0.13, 7.73], [1.13, 5.8, 5.27], [4.1, 0.27, 6.98], [0.65, 3.55, 2.29], [0.49, 5.34, 0.53], [6.5, 8.33, 3.06], [0.18, 2.6, 4.6], [6.74, 5.93, 2.54], [3.69, 5.73, 5.16], [1.89, 7.14, 1.15], [2.69, 7.04, 3.55], [7.65, 2.93, 5.67], [4.27, 2.32, 0.39], [9.25, 1.21, 6.57], [8.21, 4.15, 3.56]]}}, "density": {"method": "It's an input.", "g_per_cm3": 2.04}, "pressure": {"method": "The static pressure at that density, in r²SCAN+rVV10 by our DFT code.", "known_error": "It was within 1.5 GPa of VASP's in 19 films. It depends on the quench, and isn't a prediction of a deposited film's stress.", "gpa": 5.8}, "thermal_conductivity": {"method": "Calculated by the harmonic theory of Allen and Feldman, in r²SCAN+rVV10 without spin, by our plane-wave PAW DFT code. That relaxed the cell's atoms again at its volume, to 0.003 eV/Å, and found its force constants by perturbation theory, at 500 eV and the k-point (¼, ¼, ¼). They were interpolated to 4×4×4 wavevectors, with the long-ranged forces of the Born charges. A mode's diffusivity sums its couplings to the others by the heat flux, and we gave that sum's delta function a Gaussian's standard deviation of 2.3 meV, which is four spacings of the lower half of the modes. The modes have Bose–Einstein statistics, and the structure is frozen at every temperature. Anharmonicity, the long free paths of sound waves, any electrons' heat and a film's interfaces are left out.", "known_error": "It failed its check, and can read far too low. For 17 films of silicon nitride, silicon and carbon at room temperature, it gave a median 0.7 of the measured value, and 0.4 to 1.0 for eight in ten. It told them apart no better than one constant does. Hydrogenated silicon came out at a third of the measured value, and a bulk diamond-like carbon at under a tenth. Three carbon films read 0.8 to 1.5 at room temperature, and 0.4 to 0.9 at 100 K.", "cautions": ["Some of these results are doubtful; see the notes after them."], "at_300_k_w_per_m_k": 1.13, "along_x_y_and_z_at_300_k_w_per_m_k": [1.11, 1.14, 1.14], "by_temperature_w_per_m_k": {"100 K": 0.364, "150 K": 0.6, "200 K": 0.81, "250 K": 0.987, "300 K": 1.13, "400 K": 1.35, "500 K": 1.49, "600 K": 1.59}, "notes_on_the_results": {"cautions": ["In this cell, halving or doubling the Gaussian changes the value at 100 K by 13%."]}}, "dielectric_response": {"method": "Perturbation theory in r²SCAN+rVV10 by our DFT code, on a shifted 2×2×2 mesh, with the ions' part from the harmonic modes at Γ. One soft mode can dominate that part in a cell.", "known_error": "These weren't checked against measurements, and defect levels in a quenched cell's gap can inflate them. In 16 cells the electronic constant was a median 7% above that of a method in VASP, and the static one 11%.", "electronic_dielectric_constant": 4.83, "static_dielectric_constant": 6.99, "mean_born_charges_e": {"B": 1.53, "C": -1.06, "H": 0.05, "N": -2.0}}, "notes_on_the_results": {"remarks": ["The cells together hold free molecules, which a real film might lose: 1 H2."]}, "run_times": ["r²SCAN+rVV10 relaxation, perturbation theory with a field and Allen–Feldman sums in our DFT code (124 atoms): 584 s on 16 vCPUs (AMD EPYC)."]}